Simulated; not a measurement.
{"title": "Diffusion of Fe through OsAl, by Al vacancies", "series": ["Fe in intermetallic compounds, on a host atom's site", "Guests in OsAl, on the Al site"], "method": "Plane-wave PAW DFT in our DFT code, in a neutral periodic cell of the ideal crystal, of fixed size, at 0 K, with no zero-point energy or spin–orbit coupling. The learned potentials PET-MAD-S 1.6 and PET-OMat-S 1.0 proposed starting structures, and give none of the values. r²SCAN relaxed them with quicker settings: a 2×2×2 k-mesh, a smearing of 0.2 eV, coarser grids, larger cores for a host's late metals, and plane waves that fade out around 390 eV. r²SCAN's energies are single points at those structures, on a 5×5×5 mesh (interpolated from a coarser one) with that cutoff at 570 eV and a search for lower electronic and magnetic states, and are extrapolated from a smearing of 0.1 eV to none. PBEsol, RPBE and optB86b-vdW gave single points on the coarse mesh, with spin only where r²SCAN has moments and with those structures stretched to each one's own lattice, and take r²SCAN's correction for the mesh.", "search": "As the barrier was high, each potential led a search of its own. In the one that is kept, the potential found 19 forms and tried 110 paths between them. Over both, r²SCAN made 43 relaxations, screened the saddles that could matter by single points, and made 16 climbing-image elastic bands, from bent starts. No saddle's vibrations were calculated. The search allows one vacancy, within 5.4 Å of the guest, and at most one host atom on a wrong site, so it leaves out clusters of vacancies. This is diffusion through the perfect lattice, while in a real film grain boundaries are often much faster.", "definitions": "The migration barrier is the highest saddle of the lowest path found on which the guest can travel without end, over the defect's lowest form. The pair has to travel as a whole, so the vacancy must also get round the guest, or leave it and come back. A binding energy is positive where the two attract. The activation energies are the highest saddle over the lone guest on its site, with and without the cost of making the vacancy, and hold at low temperature while few guests are paired. But where a vacancy costs less than the binding energy, most guests on these sites are paired in equilibrium, so the one with equilibrium vacancies counts from the pair, and equals the migration barrier. Clusters aren't allowed for. A guest that prefers another sort of site has to pay that difference too. A removed host atom goes to a reservoir at either of two limits. Each is where the host meets that pure element (hexagonal close-packed Os; face-centred cubic Al) or, if that comes first, where the other element's vacancies cost nothing. Each method has its own limits, which are named as in r²SCAN. These are outer bounds, which ignore antisites, the host's other compounds and any that the guest would form. A relaxation volume is by how much the defect would swell a free crystal, and directions are on the conventional cell's three axes.", "known_errors": "Against measurements, the main method's activation energies with equilibrium vacancies, taken at a pure element's chemical potential or midway between the two and not at these records' narrower limits, were 51% off on average (2.25 eV, and at worst 101% too high, for Mo in MoSi₂) for 10 cases in TiC, ZrC, NbC, NiAl, MoSi₂, TiSi₂, CoSi₂ and TiN, and 9 were too high. That misses our mark for the values. The other functionals erred alike. The cell's size and the search's limits explain a part. The rest, which wasn't tested, is probably that real samples are off stoichiometry, and diffuse by clusters of defects or along boundaries. So diffusion in a real film may be many decades faster. The barrier wasn't checked apart from the other terms. In tests, a final mesh 1.6 times as dense moved 9 barriers by 0.01 eV on average (0.4% of their size, and 0.03 eV at most), and 21 vacancies' formation energies by 0.03 eV on average (1.4% of their size, and 0.13 eV at most). Cells of twice the size moved 14 barriers by 0.09 eV on average (3.0% of their size, and 0.39 eV at most), and 12 vacancies' formation energies by 0.07 eV on average (2.3% of their size, and 0.29 eV at most). VASP in our DFT code's place moved 7 barriers by 0.01 eV on average (0.3% of their size, and 0.02 eV at most), and 4 vacancies' formation energies by 0.01 eV on average (0.3% of their size, and 0.02 eV at most). The search can miss a lower path or form. Of 53 routes that a test searched again, twice as hard and with other potentials, 4 ended with a saddle or a resting form over 0.1 eV lower, and 2 with one that much higher, by up to 23% of the barrier. Binding energies are less sure in proportion. The denser mesh moved 7 of them by 0.03 eV on average (9% of their size, and 0.06 eV at most), and the larger cells moved 10 by 0.04 eV (10%, and 0.14 eV at most).", "host": {"name": "OsAl", "structure": "CsCl type", "space_group": "Pm-3m (221)", "r²SCAN lattice constants, Å": [2.998, 2.998, 2.998], "r²SCAN bulk modulus, GPa": 253, "supercell": "108 sites, at least 12.72 Å from their images", "formation energy, eV per atom": {"r²SCAN": -0.44, "PBEsol": -0.35, "RPBE": -0.36, "optB86b-vdW": -0.37}, "r²SCAN mean Bader charges, e": {"Os": -2.29, "Al": 2.29}, "r²SCAN chemical potentials, in eV from the pure elements'": {"Os-rich": {"Os": 0.0, "Al": -0.89}, "Al-rich": {"Os": -0.89, "Al": 0.0}}}, "values": {"migration barrier, eV": {"r²SCAN": 4.81, "PBEsol": 4.28, "RPBE": 4.11, "optB86b-vdW": 4.08}, "vacancy's formation energy, eV": {"against pure Al": {"r²SCAN": 3.09, "PBEsol": 3.01, "RPBE": 2.78, "optB86b-vdW": 2.98}, "Os-rich": {"r²SCAN": 2.2, "PBEsol": 2.31, "RPBE": 2.06, "optB86b-vdW": 2.25}, "Al-rich": {"r²SCAN": 3.09, "PBEsol": 3.01, "RPBE": 2.78, "optB86b-vdW": 2.98}}, "activation energy with equilibrium vacancies, eV": {"Os-rich": {"r²SCAN": 7.01, "PBEsol": 6.58, "RPBE": 6.15, "optB86b-vdW": 6.31}, "Al-rich": {"r²SCAN": 7.9, "PBEsol": 7.29, "RPBE": 6.87, "optB86b-vdW": 7.05}}, "the lone vacancy": "It rebuilds itself, which gains 1.41 eV in r²SCAN with the quicker settings. Empty or shared site: Os. An atom of Os stands on a site of Al.", "binding energy of the lowest pair, eV": {"r²SCAN": 0.0, "PBEsol": 0.01, "RPBE": 0.02, "optB86b-vdW": 0.01}, "activation energy at a fixed concentration of vacancies, eV": {"r²SCAN": 4.81, "PBEsol": 4.27, "RPBE": 4.09, "optB86b-vdW": 4.07}, "the path's highest hop that moves the guest": {"in which": "the guest moves 2.97 Å", "its top over the lowest pair, eV": {"r²SCAN": 4.81, "PBEsol": 4.83, "RPBE": 4.39, "optB86b-vdW": 4.52}}, "directions": "That barrier is for travel in all three dimensions.", "agreement": "r²SCAN, PBEsol, RPBE and optB86b-vdW put the migration barrier from 4.08 to 4.81 eV, a spread of 15% of r²SCAN's value."}, "rates": {"about": "Each is log₁₀ of a rate in s⁻¹, as ν exp(−E/kT) with that functional's energy. ν is 5.9 THz, the frequency in a sine-shaped well of the limiting hop's r²SCAN height, length and mass. That leaves out the entropy and the number of equivalent hops, which can add two or more decades, and an error of 0.1 eV is 0.75 decades at 400 °C.", "one pair's passages over the highest saddle": {"100 °C": {"r²SCAN": -52.1, "PBEsol": -45.0, "RPBE": -42.8, "optB86b-vdW": -42.3}, "400 °C": {"r²SCAN": -23.2, "PBEsol": -19.3, "RPBE": -18.0, "optB86b-vdW": -17.8}, "800 °C": {"r²SCAN": -9.8, "PBEsol": -7.3, "RPBE": -6.5, "optB86b-vdW": -6.4}}}, "the lowest form, in r²SCAN": {"form": "The guest is on a site of Al, 0.02 Å from its centre. Empty or shared site: Os (5.0 Å from the guest). An atom of Os (4.3 Å from the guest) stands on a site of Al.", "guest's nearest atoms' distances, Å": {"Os": [2.55, 2.55, 2.55, 2.56, 2.56, 2.57, 2.58, 2.59], "Al": [3.0, 3.0, 3.02, 3.02, 3.03, 3.04]}, "guest's Bader charge, e": 0.62, "guest's Bader volume, Å³": 9.3, "guest's moment, μB": 2.59, "relaxation volume, Å³": -2.1, "atoms around the guest (x y z from it, Å)": "Os 1.47 -1.46 1.48; Os 1.47 -1.47 -1.48; Os 1.45 1.49 1.48; Os -1.49 -1.47 1.48; Os 1.44 1.51 -1.49; Os -1.49 -1.47 -1.48; Os -1.50 1.48 1.49; Os -1.53 1.49 -1.46; Al 3.00 0.01 -0.02; Al -0.01 -3.00 -0.01; Al -0.01 0.00 3.02; Al 0.00 -0.01 -3.02; Al -3.03 -0.03 0.00; Al -0.01 3.04 -0.02"}, "the highest saddle, in r²SCAN": {"on a hop in which": "the guest moves 2.97 Å", "guest's nearest atoms' distances, Å": {"Os": [2.37, 2.38, 2.38, 2.38]}, "guest's Bader charge, e": 0.71, "guest's Bader volume, Å³": 11.4, "guest's moment, μB": 3.27, "relaxation volume, Å³": 1.2, "atoms around the guest (x y z from it, Å)": "Os -1.69 0.00 -1.66; Os 1.71 0.00 -1.65; Os -1.65 0.00 1.71; Os 1.67 0.00 1.70; Al 0.02 -1.49 -3.00; Al 0.02 1.49 -3.00; Al -3.02 1.50 0.04; Al -3.02 -1.50 0.04; Al 3.05 -1.50 0.04; Al 3.05 1.50 0.04; Al 0.02 1.49 3.08; Al 0.02 -1.49 3.09"}, "path": {"about": "Energies here are r²SCAN's with the quicker settings, over form A, which is the lowest with the final ones. These hops can be repeated without end, and each round advances the guest by 2.12 Å along [1 0 1] on average.", "forms": {"A": {"energy, eV": 0.0, "form": "The guest is on a site of Al, 0.02 Å from its centre. Empty or shared site: Os (5.0 Å from the guest). An atom of Os (4.3 Å from the guest) stands on a site of Al."}, "B": {"energy, eV": -0.02, "form": "The guest is on a site of Al, 0.02 Å from its centre. Empty or shared site: Os (5.0 Å from the guest). An atom of Os (5.1 Å from the guest) stands on a site of Al."}, "C": {"energy, eV": 1.32, "form": "The guest is on a site of Al, 0.03 Å from its centre. Empty site: Al (5.2 Å from the guest)."}, "D": {"energy, eV": 1.42, "form": "The guest is on a site of Al, 0.03 Å from its centre. Empty site: Al (4.2 Å from the guest)."}, "E": {"energy, eV": 1.33, "form": "The guest is on a site of Al, 0.01 Å from its centre. Empty site: Al (3.0 Å from the guest)."}}, "hops": [{"from": "B", "to": "C", "in which": "an atom of Os moves 2.2 Å", "top, eV": 2.03}, {"from": "C", "to": "D", "in which": "an atom of Al moves 3.09 Å", "top, eV": 4.0}, {"from": "D", "to": "E", "in which": "an atom of Al moves 3.01 Å", "top, eV": null, "note": "Its top wasn't converged in DFT, but was judged to lie below the highest."}, {"from": "E", "to": "E", "in which": "the guest moves 2.97 Å", "top, eV": 4.84}, {"from": "E", "to": "D", "in which": "an atom of Al moves 3.01 Å", "top, eV": null, "note": "Its top wasn't converged in DFT, but was judged to lie below the highest."}, {"from": "D", "to": "C", "in which": "an atom of Al moves 3.09 Å", "top, eV": 4.0}, {"from": "C", "to": "B", "in which": "an atom of Os moves 2.2 Å", "top, eV": 2.03}]}, "run_times": ["r²SCAN relaxation of the perfect supercell, in our DFT code (108 atoms): 31 s on 16 vCPUs (AMD EPYC).", "r²SCAN single points at the full cutoff, on the fine mesh with a search for lower electronic states, and on the coarse mesh, in our DFT code, 8 runs (107 to 108 atoms): 32 to 50 s each on one H100.", "single points in PBEsol, RPBE, optB86b-vdW, in our DFT code, 4 runs (107 to 108 atoms): 12 to 107 s each on one H100.", "relaxations of a reference crystal or molecule in each functional, in our DFT code, 8 runs (1 to 2 atoms): 6 to 29 s each on 8 vCPUs (AMD EPYC).", "a search for forms and paths with the learned potential PET-MAD-S 1.6, which only proposes structures (107 atoms): 1,866 s on 8 vCPUs (AMD EPYC).", "a stretch of the search for the lowest path, which is many r²SCAN relaxations and elastic bands, in our DFT code, 2 runs (107 atoms): 351 to 403 s each on one H100.", "a search for forms and paths with the learned potential PET-OMat-S 1.0, which only proposes structures (107 atoms): 1,332 s on 8 vCPUs (Intel Xeon).", "a search for single sites' forms with the learned potential PET-MAD-S 1.6, which only proposes structures, 2 runs (107 to 108 atoms): 64 to 162 s each on 4 vCPUs (AMD EPYC, Intel Xeon).", "r²SCAN relaxations of one site, in our DFT code, 2 runs (107 to 108 atoms): 82 to 207 s each on 8 vCPUs (AMD EPYC, Intel Xeon 6975P-C)."]}